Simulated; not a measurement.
{"formula": "SrScRuO6", "space_group": "P312", "property": "magnetic ground state among collinear orders", "method": {"name": "r²SCAN", "program": "dft", "known_error": "On oxides and halides that come out as metals without a U in our tests, it told rightly whether a magnet has a net moment or is an antiferromagnet in 25 of 44, and gave moments to 32 of 38 that have no magnetic order. Its competing phases and elements may have used any of our builds. Put on one zero, their energies agreed within 0.13 meV per atom in nine of ten, but about one magnetic run in fifty ended in another state."}, "notes": ["The moments are spins alone, and a site's is that within a sphere whose radius is about 0.4 of its atom's shortest bond. That holds only a third to three quarters of a 4d or 5d ion's spin.", "The polarisation is averaged over about 0.1 eV.", "Without a U, r²SCAN can turn an insulating oxide or halide with moments into a metal.", "r²SCAN can give a metal moments that are too large, or that the real one lacks, and can choose the wrong order."], "caution": "Some of these results are doubtful; see the notes after them.", "values": {"magnetic_order": "ferromagnetic", "kind_of_order_is_decided_in_this_method": false, "net_moment_μB_per_formula_unit": 1.0, "magnetisation_T": 0.091, "site_moments_μB": {"Ru": 0.6}, "spin_polarisation_at_fermi_level_percent": 100, "whole_band_gap_of_the_insulating_spin_eV": 1.28, "list_of_orders": [{"order": "parallel spins", "energy_meV_per_magnetic_atom": 0}, {"order": "spins opposed in 1/4 of the Ru–Ru pairs at 5.28 Å and all at 7.47 Å", "energy_meV_per_magnetic_atom": 3.5}, {"order": "spins opposed in 1/4 of the Ru–Ru pairs at 5.28 Å and 1/3 at 7.47 Å", "energy_meV_per_magnetic_atom": 28}, {"order": "spins opposed in half of the Ru–Ru pairs at 5.28 Å and 2/3 at 7.47 Å", "energy_meV_per_magnetic_atom": 51}]}, "structure": {"cell": {"a": 5.277, "c": 5.287}, "sites": [["Sr", "1a", 0, 0, 0], ["Sc", "1d", "1/3", "2/3", 0.5], ["Ru", "1f", "2/3", "1/3", 0.5], ["O", "6l", 0.3872, 0.0284, 0.7025]], "relaxed_in": "r²SCAN", "starting_structure": "a calculated one from the Alexandria database"}, "ground_state": {"method": "r²SCAN", "program": "dft", "energy_above_hull_meV_per_atom": 155}, "notes_on_the_results": {"notes": ["By their coarse meshes of k-points, the list's energies can be several meV off.", "The magnetic order is undecided, since the lowest states are too close to rank with confidence. One of them has opposed spins and no net moment, and the values are for another.", "This is the lowest state found from nine collinear starts. The list's distances and energies, per Ru, are from rougher runs with fewer k-points, on the structure relaxed from parallel spins. With the full k-points, and relaxed only where that promised a gain, the best other state lies 3.5 meV per Ru higher. The list leaves out further states, from +51 up.", "The Ru ions lie on a symmetry axis and, by a rough count from the net moment, may have their d level partly filled. Uniform strains that split it led to no clearly lower state, but no run started from a Jahn–Teller distortion that alternates from ion to ion. So r²SCAN could have missed a gap that needs such a distortion, or an order of the orbitals or charges.", "It is a half-metal, with its gap in the minority spin.", "The ground state leaves out spin–orbit coupling, which is strong on Ru, and can change or remove the moments, and with them the order and any gap."]}}